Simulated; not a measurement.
{"formula": "ScZr2Sn", "space_group": "P4/mmm", "property": "Mössbauer parameters", "of": {"nucleus": "119Sn"}, "method": {"name": "r²SCAN", "program": "dft", "known_error": "In our tests its isomer shifts missed 27 measured ones by 0.12 mm/s on average, and its splittings were typically a quarter off, and too large for tin(II)."}, "notes": ["The parameters are for atoms at rest. Velocities are for the γ ray of 23.87 keV. The splitting has the sign of eQVzz, for the excited level's tabulated quadrupole moment Q of −132 mb (Stone, IAEA, INDC(NDS)-0833, 2021).", "The hyperfine field rests on the calculated magnetic order, leaves out its orbital and dipolar parts, and isn't given as a value. At Sb in Pd₂MnSb it was 15% too large (Phys. Rev. C 13, OSTI 7362589).", "The isomer shift is against CaSnO₃ or SnO₂, from the density at the nucleus by a straight line that is fitted to the measured shifts of 27 sites. How well it ranks similar crystals hasn't been tested.", "Spin–orbit coupling is left out, which can move the gradients at and beside Sn. In our tests it moved some heavy elements' by next to nothing, and Bi's in Bi₂Se₃ by over half.", "The gradients are those of the magnetic state, whose order, uneven filling of the orbitals or slight distortion can give a site a gradient or an asymmetry that the structure's symmetry forbids."], "caution": "The crystal's structure or ground state is in some doubt; see the notes after the results.", "structure": {"cell": {"a": 4.432, "c": 4.549}, "sites": [["Sc", "1a", 0, 0, 0], ["Zr", "2e", 0, 0.5, 0.5], ["Sn", "1c", 0.5, 0.5, 0]], "relaxed_in": "r²SCAN", "starting_structure": "a calculated one from the Alexandria database"}, "values": {"sites": {"Sn": {"isomer_shift_mm_per_s": 1.51, "quadrupole_splitting_mm_per_s": 0.1, "Vzz_1e21_V_per_m2": -1.25, "asymmetry": 0, "Vzz_axis": "along c", "contact_hyperfine_field_T": null}}}, "ground_state": {"method": "r²SCAN", "program": "dft", "energy_above_hull_meV_per_atom": 72, "magnetic_order": "antiferromagnetic", "kind_of_order_is_decided_in_this_method": false}, "notes_on_the_results": {"notes": ["At Sn the calculation gives a contact hyperfine field of zero.", "By Löwdin's projections, Sn's valence shell holds 1.33 s and 3.32 p electrons, of which the p orbital along the axis of Vzz holds 1.10 electrons, and the two across it 1.11 each on average. These counts move charge from anions to cations, so they compare only between sites with like neighbours, and to about 0.03 electron. In our tests an imbalance of under 0.2 electron followed the gradient poorly. In a few test crystals an s electron was worth about +3.6 mm/s of shift, and a p electron −0.4.", "The remaining notes are on the crystal's structure and ground state.", "Another structure of this formula, one from Alexandria in space group Cmcm, lies 62 meV per atom below the crystal.", "The magnetic order is undecided, since the lowest states are too close to rank with confidence. DFT often gives a metal weak moments that the real one lacks, so this one's may not be real."]}, "run_times": {"this_property": ["r²SCAN single point with electric field gradients, 2 runs (8 atoms, spin-polarised): 19 s (980 k-points) and 53 s (2,250 k-points) on 16 vCPUs (Intel Xeon).", "r²SCAN single point (8 atoms, 1,210 k-points, spin-polarised): 53 s on 16 vCPUs (Intel Xeon).", "Together these used 33 vCPU-minutes."]}}